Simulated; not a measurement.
{"material": "amorphous SiO₂/largely crystalline HfO₂ with an oxide layer of 50% Dy and 50% Zr, at 10.9×10¹⁴ cations/cm²", "family": "thinner and thicker dipole layers between amorphous silica and largely crystalline hafnia", "design": {"dopant": "Dy", "codopant": "Zr", "share": 50, "cations": 12}, "added_cations_1e14_per_cm2": {"Dy": 5.44, "Zr": 5.44}, "method": "Learned potentials made this structure. NEP89 quenched the two films, and PET-MAD relaxed them, and then, with every mass set to 25 u, melted the middle of the stack at 5000 K, held it at 3200 K for 4.5 ps, cooled it to 1400 K in 9 ps and then to 100 K, and relaxed it. r²SCAN in our DFT code at 500 eV (PAW, Γ point, dipole correction) then relaxed it for up to 12 steps, towards 0.12 eV/Å. Atoms tagged 0 stayed where the potentials put them, and those tagged 2 moved as one body. The undoped stacks' and crystalline oxides' values were calculated beforehand in our DFT code, with the same PAW files. A threshold shift is the vacuum step of a blank, which is the same stack with a layer of HfO₂, less this stack's. The learned potential is poor for open 4f shells, so it melted Y in place of Dy, and only the DFT relaxation tells the two apart. There Dy is trivalent, with its 4f electrons held in the core, so their levels are left out of the gap. The blank's layer has as many cations as this one. What HSE06 adds to the blank is taken from a blank with eight. No cell was tested for whether bonds still join the silica to the hafnia.", "check_against_measurements": "At this dose the method failed its check. With La, Al and Y, mean shifts from the blank were 0.37 V off, where predicting no shift gives 0.29, though the three came out in the measured order. From the stack with no layer, which wasn't the check's zero, they were 0.20 V off. The measured values were interpolated or scaled from other doses, and the other elements and quantities are unchecked at this one. Measured with Dy alone, in other stacks: about −0.25 V from a 1 nm cap, of which an unknown share reached the interface (Van Elshocht et al., Journal of Vacuum Science and Technology B 27, 209, 2009). No measured shift was compared for Zr.", "limits": "There is no silicon channel, gate metal or fixed charge, and the layer was put at the interface by hand. The potentials have no explicit long-range electrostatics. PET-MAD's energies favour large dipoles more than r²SCAN's do, so it probably exaggerates differences between layers. The slab's free faces can set its gap. The melt's height is fixed by an assumed volume for each oxide, which the added thickness mostly repeats.", "note": "This is one small glass. Its step scatters from glass to glass by 0.6 to 1.2 V, depending on the layer, so only the mean of many is a prediction. A state's shares are as our DFT code divides it among the atoms, and another division would give other shares.", "caution": "Some of these results are doubtful; see the notes after them.", "zero_of_the_shifts": "The blank only adds HfO₂ to HfO₂, which should shift nothing, yet its vacuum step lies 0.41 ± 0.05 V from that of the stack with no layer, for an unknown cause. So the zero of these shifts is unsure by about that much, and those from the blank were mostly more negative than the measured ones. This layer's mean shift is negative from the blank and positive from the stack with no layer, so the calculation doesn't show which way it moves a threshold.", "threshold_shift_of_all_cells_V": {"mean": -0.297, "standard_error": 0.068, "cells": 128, "mean_from_the_stack_with_no_layer": 0.113}, "r2SCAN": {"vacuum_step_hafnia_less_silica_eV": -1.408, "slab_gap_eV": 4.34, "highest_filled_state_shares": {"Si": 0.0, "O": 0.94, "Hf": 0.06, "Dy": 0.0, "Zr": 0.0}, "lowest_empty_state_shares": {"Si": 0.0, "O": 0.4, "Hf": 0.6, "Dy": 0.0, "Zr": 0.0}, "threshold_shift_V": -0.312, "largest_force_left_eV_per_angstrom": 0.109, "dopants": {"Dy": {"effective_coordination_number": 5.81, "oxygen_bond_angstrom": 2.287, "share_of_its_oxygens_on_Si": 0.54, "share_of_its_oxygens_on_Hf": 0.25}, "Zr": {"effective_coordination_number": 5.17, "oxygen_bond_angstrom": 2.073, "share_of_its_oxygens_on_Si": 0.43, "share_of_its_oxygens_on_Hf": 0.37}}, "Si_O_Si_bridges": 38, "oxygens_on_one_Si": 20, "O_O_bonds": 0}, "structure_from_the_learned_potentials": {"cell_angstrom": [10.5, 10.5, 31.0], "elements": "Si O O Si Si O O O O Si O O O Si O Si O Si O O O O Si O Si Si Si Si O O Si O O O Si Si Si Si O O O O Si O O O Si O O O O O O O O Si O O O O O O O O O Si O Si O Si O Si O O O Hf O O Hf O Hf Hf Hf O O Hf Hf O Hf O O O Hf O Hf O O O O O Hf Hf O O Hf O Hf O O O O O O Hf Hf O O Hf O O O O O Hf O Hf O O O Hf O Hf O O O Hf Hf O O Hf O O O O O O Dy O Zr Dy O O O O Dy O Zr Zr O O Zr Dy O Zr Zr O O O O O O Dy O O O Dy O", "tags": "011110101110101011011100011100110011010010000101001111111101111000100001212211212121211222211211112122212211112111122122121122222212211212112121111111111111111111111111111111111", "positions_angstrom": [[6.169, 8.598, 8.648], [9.175, 8.295, 10.801], [9.569, 3.014, 10.01], [10.06, 9.605, 10.455], [0.248, 10.09, 13.415], [3.147, 6.063, 6.889], [4.841, 6.151, 16.367], [7.966, 6.501, 6.146], [5.575, 8.29, 10.118], [9.28, 0.814, 15.413], [7.908, 4.019, 11.833], [3.481, 0.656, 8.309], [7.806, 6.38, 15.977], [1.668, 5.991, 7.579], [4.468, 9.182, 12.559], [1.436, 3.488, 6.28], [3.852, 4.683, 14.264], [1.092, 5.708, 11.699], [7.749, 8.847, 8.84], [1.813, 3.198, 14.535], [5.065, 1.056, 10.352], [2.312, 7.004, 15.517], [9.06, 3.06, 6.626], [9.16, 4.525, 7.27], [2.323, 1.757, 8.497], [9.437, 3.795, 11.424], [7.574, 7.056, 14.527], [1.746, 7.919, 10.033], [2.502, 4.258, 5.267], [5.231, 5.897, 5.489], [8.382, 7.525, 9.623], [6.528, 8.29, 14.758], [0.892, 1.212, 9.018], [1.892, 6.64, 9.059], [4.461, 8.174, 11.276], [3.376, 3.214, 13.861], [6.396, 6.218, 6.633], [5.524, 4.85, 17.13], [6.425, 4.864, 7.57], [9.197, 1.808, 7.659], [0.965, 8.909, 14.246], [5.918, 7.503, 7.489], [6.14, 3.351, 6.993], [2.119, 2.193, 6.944], [5.834, 2.175, 8.063], [2.914, 2.874, 9.543], [3.899, 4.96, 5.917], [3.144, 8.599, 10.402], [10.445, 3.09, 5.686], [4.702, 3.563, 6.244], [10.42, 3.012, 12.492], [3.141, 2.856, 12.201], [10.163, 5.218, 11.144], [2.32, 4.946, 11.012], [4.627, 6.724, 11.976], [3.381, 3.762, 10.819], [4.92, 4.218, 10.838], [0.299, 9.978, 11.835], [7.493, 2.953, 6.111], [0.113, 5.503, 16.085], [9.26, 0.395, 9.91], [0.728, 9.032, 9.461], [1.111, 5.57, 13.297], [9.209, 6.753, 8.477], [0.376, 6.528, 6.659], [5.028, 0.92, 8.728], [7.389, 6.452, 10.329], [9.854, 1.72, 9.142], [5.696, 10.062, 8.228], [9.309, 6.097, 7.029], [1.32, 4.409, 7.64], [0.516, 2.435, 13.877], [7.393, 10.056, 23.915], [5.598, 0.793, 21.829], [2.139, 2.32, 25.681], [5.643, 3.691, 24.205], [7.122, 0.684, 19.924], [0.196, 3.187, 20.023], [3.895, 6.275, 25.308], [2.175, 8.614, 21.997], [2.142, 3.69, 24.208], [5.649, 9.756, 20.214], [9.142, 8.942, 24.208], [1.177, 0.932, 13.682], [5.645, 5.13, 25.732], [7.349, 1.974, 21.61], [0.351, 7.254, 21.579], [7.391, 7.53, 23.724], [0.395, 6.277, 25.308], [0.39, 7.529, 23.724], [9.142, 7.571, 25.681], [5.652, 8.656, 22.008], [2.194, 9.68, 20.223], [5.644, 10.38, 25.731], [2.043, 4.67, 19.929], [7.535, 8.67, 20.077], [3.889, 8.214, 20.065], [1.946, 3.406, 18.232], [2.14, 7.57, 25.683], [2.317, 1.078, 17.238], [2.142, 8.941, 24.209], [7.394, 6.276, 25.307], [3.887, 7.529, 23.725], [9.162, 8.686, 22.123], [0.393, 1.027, 25.306], [0.392, 10.054, 23.918], [0.552, 1.946, 21.603], [1.997, 6.148, 21.9], [2.222, 0.727, 21.849], [4.25, 2.975, 19.889], [0.389, 2.278, 23.722], [3.814, 5.338, 20.63], [5.493, 1.17, 17.473], [9.24, 4.581, 20.367], [7.459, 7.475, 21.685], [9.142, 10.38, 25.731], [3.886, 2.278, 23.722], [5.616, 4.554, 20.381], [0.394, 4.806, 23.918], [2.143, 10.379, 25.732], [2.159, 3.327, 21.829], [5.64, 2.321, 25.677], [0.402, 5.779, 20.043], [3.8, 7.043, 21.709], [2.145, 5.128, 25.733], [3.893, 1.027, 25.306], [9.14, 2.321, 25.677], [3.893, 4.805, 23.918], [5.64, 7.571, 25.68], [9.143, 3.692, 24.206], [9.197, 0.888, 21.579], [7.393, 1.028, 25.304], [3.892, 10.054, 23.918], [9.0, 6.145, 21.647], [2.716, 5.988, 18.353], [5.642, 8.942, 24.207], [3.902, 1.856, 21.616], [7.388, 2.281, 23.721], [5.668, 3.339, 22.092], [9.133, 9.964, 20.171], [9.144, 5.13, 25.731], [5.954, 6.136, 21.547], [7.394, 4.807, 23.916], [2.338, 8.922, 18.162], [0.3, 8.71, 20.119], [8.545, 5.564, 18.781], [4.262, 0.799, 12.251], [9.238, 0.629, 18.572], [0.438, 1.777, 18.065], [6.028, 9.794, 16.329], [5.558, 8.903, 18.263], [6.658, 6.079, 13.548], [5.66, 5.477, 18.615], [9.286, 10.395, 14.049], [4.487, 7.064, 14.34], [7.832, 0.734, 16.09], [8.794, 4.982, 16.979], [3.837, 2.021, 18.096], [4.223, 1.878, 14.182], [9.436, 3.07, 17.525], [6.395, 5.378, 11.629], [2.435, 4.942, 16.421], [9.089, 3.387, 22.1], [0.45, 6.844, 14.606], [3.898, 7.654, 17.916], [4.08, 8.876, 15.976], [4.317, 3.732, 17.037], [9.072, 7.322, 13.976], [9.749, 2.324, 14.885], [3.888, 0.425, 19.836], [1.226, 7.292, 11.435], [2.028, 9.689, 16.155], [0.028, 0.377, 16.366], [7.405, 3.368, 20.036], [0.917, 0.758, 19.8], [7.523, 1.96, 18.019], [6.892, 3.996, 16.849]]}, "structure_after_r2SCAN": {"cell_angstrom": [10.5, 10.5, 31.0], "elements": "Si O O Si Si O O O O Si O O O Si O Si O Si O O O O Si O Si Si Si Si O O Si O O O Si Si Si Si O O O O Si O O O Si O O O O O O O O Si O O O O O O O O O Si O Si O Si O Si O O O Hf O O Hf O Hf Hf Hf O O Hf Hf O Hf O O O Hf O Hf O O O O O Hf Hf O O Hf O Hf O O O O O O Hf Hf O O Hf O O O O O Hf O Hf O O O Hf O Hf O O O Hf Hf O O Hf O O O O O O Dy O Zr Dy O O O O Dy O Zr Zr O O Zr Dy O Zr Zr O O O O O O Dy O O O Dy O", "tags": "011110101110101011011100011100110011010010000101001111111101111000100001212211212121211222211211112122212211112111122122121122222212211212112121111111111111111111111111111111111", "positions_angstrom": [[6.169, 8.598, 8.648], [9.209, 8.308, 10.782], [9.583, 3.026, 9.987], [10.106, 9.605, 10.425], [0.456, 10.063, 13.348], [3.147, 6.063, 6.889], [5.081, 6.087, 16.303], [7.966, 6.501, 6.146], [5.602, 8.292, 10.123], [9.534, 0.771, 15.368], [7.996, 3.978, 11.868], [3.481, 0.656, 8.309], [8.032, 6.308, 15.92], [1.668, 5.991, 7.579], [4.497, 9.126, 12.585], [1.436, 3.488, 6.28], [4.01, 4.684, 14.203], [1.164, 5.696, 11.68], [7.749, 8.847, 8.84], [1.98, 3.177, 14.488], [5.058, 1.055, 10.351], [2.52, 6.994, 15.478], [9.06, 3.06, 6.626], [9.16, 4.525, 7.27], [2.323, 1.757, 8.497], [9.517, 3.782, 11.415], [7.774, 6.999, 14.478], [1.767, 7.915, 10.033], [2.502, 4.258, 5.267], [5.231, 5.897, 5.489], [8.395, 7.535, 9.623], [6.751, 8.245, 14.708], [0.892, 1.212, 9.018], [1.892, 6.64, 9.059], [4.504, 8.136, 11.284], [3.531, 3.224, 13.792], [6.396, 6.218, 6.633], [5.768, 4.764, 17.035], [6.425, 4.864, 7.57], [9.197, 1.808, 7.659], [1.191, 8.892, 14.178], [5.918, 7.503, 7.489], [6.14, 3.351, 6.993], [2.119, 2.193, 6.944], [5.834, 2.175, 8.063], [2.926, 2.889, 9.518], [3.899, 4.96, 5.917], [3.177, 8.566, 10.422], [10.445, 3.09, 5.686], [4.702, 3.563, 6.244], [10.545, 2.992, 12.436], [3.217, 2.876, 12.154], [10.234, 5.204, 11.131], [2.414, 4.982, 10.977], [4.727, 6.69, 11.97], [3.447, 3.776, 10.775], [4.994, 4.209, 10.764], [0.421, 9.952, 11.769], [7.493, 2.953, 6.111], [0.344, 5.493, 16.068], [9.277, 0.397, 9.927], [0.764, 9.024, 9.424], [1.229, 5.514, 13.275], [9.209, 6.753, 8.477], [0.376, 6.528, 6.659], [5.028, 0.92, 8.728], [7.425, 6.445, 10.339], [9.854, 1.72, 9.142], [5.696, 10.062, 8.228], [9.309, 6.097, 7.029], [1.32, 4.409, 7.64], [0.697, 2.419, 13.799], [7.728, 9.858, 23.822], [5.924, 0.623, 21.748], [2.474, 2.123, 25.587], [5.978, 3.494, 24.112], [7.438, 0.546, 19.839], [0.542, 3.074, 19.961], [4.23, 6.078, 25.215], [2.51, 8.437, 21.904], [2.478, 3.493, 24.114], [5.963, 9.616, 20.153], [9.477, 8.744, 24.114], [1.383, 0.926, 13.543], [5.98, 4.932, 25.638], [7.675, 1.82, 21.524], [0.655, 7.115, 21.466], [7.726, 7.332, 23.63], [0.73, 6.079, 25.215], [0.725, 7.331, 23.63], [9.477, 7.374, 25.588], [5.973, 8.479, 21.926], [2.517, 9.55, 20.146], [5.979, 10.183, 25.637], [2.345, 4.585, 19.873], [7.845, 8.534, 19.995], [4.23, 8.08, 19.983], [2.242, 3.321, 18.139], [2.475, 7.373, 25.59], [2.603, 0.955, 17.178], [2.477, 8.743, 24.116], [7.729, 6.079, 25.214], [4.222, 7.331, 23.631], [9.483, 8.529, 22.024], [0.728, 0.83, 25.212], [0.728, 9.857, 23.824], [0.892, 1.792, 21.513], [2.298, 5.983, 21.725], [2.546, 0.561, 21.786], [4.592, 2.826, 19.786], [0.724, 2.081, 23.628], [4.148, 5.163, 20.593], [5.776, 1.108, 17.395], [9.552, 4.438, 20.28], [7.789, 7.315, 21.59], [9.478, 10.182, 25.638], [4.221, 2.081, 23.629], [5.942, 4.403, 20.282], [0.729, 4.608, 23.825], [2.478, 10.182, 25.638], [2.505, 3.158, 21.76], [5.975, 2.124, 25.583], [0.674, 5.67, 19.912], [4.134, 6.888, 21.609], [2.48, 4.931, 25.639], [4.228, 0.83, 25.213], [9.475, 2.124, 25.584], [4.228, 4.607, 23.824], [5.975, 7.374, 25.586], [9.478, 3.495, 24.112], [9.529, 0.737, 21.488], [7.728, 0.83, 25.211], [4.227, 9.857, 23.824], [9.326, 5.987, 21.574], [3.018, 5.896, 18.314], [5.977, 8.745, 24.114], [4.228, 1.698, 21.518], [7.723, 2.083, 23.627], [5.995, 3.172, 21.994], [9.434, 9.831, 20.075], [9.479, 4.933, 25.638], [6.301, 5.976, 21.436], [7.729, 4.61, 23.822], [2.638, 8.806, 18.115], [0.614, 8.603, 20.038], [8.757, 5.47, 18.758], [4.203, 0.738, 12.222], [9.562, 0.551, 18.518], [0.744, 1.702, 18.005], [6.289, 9.734, 16.278], [5.87, 8.806, 18.18], [6.811, 6.046, 13.521], [5.892, 5.366, 18.532], [9.508, 10.368, 14.0], [4.692, 7.059, 14.297], [8.105, 0.668, 16.069], [9.03, 4.919, 16.946], [4.113, 1.953, 17.985], [4.377, 1.88, 14.081], [9.722, 3.024, 17.504], [6.475, 5.323, 11.622], [2.661, 4.906, 16.365], [9.403, 3.229, 22.003], [0.639, 6.821, 14.572], [4.217, 7.551, 17.85], [4.342, 8.81, 15.933], [4.562, 3.656, 16.903], [9.266, 7.286, 13.92], [9.958, 2.286, 14.838], [4.205, 0.284, 19.77], [1.245, 7.288, 11.436], [2.29, 9.561, 16.12], [0.308, 0.344, 16.283], [7.732, 3.221, 19.954], [1.273, 0.657, 19.714], [7.811, 1.866, 17.974], [7.148, 3.914, 16.78]]}, "notes_on_the_results": {"known_limit": "Where our DFT code holds a lanthanide's 4f shell in the core, it uses pslibrary's PAW files with an added f projector. That projector was set by agreement with VASP, so a repeat in VASP isn't wholly independent. "}, "run_times": ["melt and quench of 2 cells with the learned potential PET-MAD, 64 runs (177 atoms): 2,281 to 5,021 s each on 4 vCPUs (AMD EPYC, Intel Xeon).", "r²SCAN relaxation in our DFT code, 128 runs (177 atoms): 111 to 1,542 s each on 16 vCPUs (AMD EPYC, Intel Xeon).", "HSE06 single point in our DFT code, 4 runs (177 atoms): 526 to 774 s each on 16 vCPUs (AMD EPYC)."]}